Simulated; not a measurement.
{"formula": "SrCaLa2Pt", "space_group": "P4/mmm", "property": "plasma frequency and Fermi velocity", "method": {"name": "r²SCAN", "program": "The DFT code and BoltzTraP2 26.3.1", "known_error": "In our tests on 28 metals, its plasma frequencies missed the measured ones by 13% in the median and were mostly too high, most of all in the magnets Fe and FeSn, at 1.7 and 2.6 times the measured."}, "notes": ["BoltzTraP2 interpolated the bands from 270 irreducible k-points. The sums over the Fermi surface are at 300 K, without spin–orbit coupling. The plasma frequency is Drude's, unscreened. All electrons are taken to have one mean free path λ, which isn't calculated. Correlations that make electrons heavier are left out."], "values": {"plasma_frequency_eV": 2.91, "rms_fermi_velocity_1e5_m_per_s": 3.57, "resistivity_times_mean_free_path_1e-16_ohm_m2": 22.2, "lowest_plasma_frequency_eV": 2.52, "highest_plasma_frequency_eV": 3.09, "resistivity_times_mean_free_path_along_best_axis_1e-16_ohm_m2": 20.8, "resistivity_times_mean_free_path_along_worst_axis_1e-16_ohm_m2": 25.6}, "structure": {"cell": {"a": 5.745, "c": 5.956}, "sites": [["Sr", "1a", 0, 0, 0], ["Ca", "1c", 0.5, 0.5, 0], ["La", "2e", 0, 0.5, 0.5], ["Pt", "1d", 0.5, 0.5, 0.5]], "relaxed_in": "r²SCAN", "starting_structure": "a calculated one from the Alexandria database"}, "ground_state": {"method": "r²SCAN", "program": "dft", "energy_above_hull_meV_per_atom": 82, "magnetic_order": "none"}, "notes_on_the_results": {"notes": ["The plasma frequency is 3.09 eV in the ab plane and 2.52 along c, with a root mean square of 2.91. On their own k-mesh, these sums have 1.00 states per eV and atom at the Fermi level.", "The resistivity times λ is 20.8 × 10⁻¹⁶ Ω m² in the ab plane and 25.6 along c, with a harmonic mean of 22.2."]}, "run_times": {"this_property": ["r²SCAN single point with band energies, 2 runs (5 atoms, 250 k-points): 11 s (bands at 48 k-points) and 13 s (bands at 112 k-points) on 4 vCPUs (AMD EPYC).", "r²SCAN single point with band energies, 3 runs (5 atoms, 250 k-points): from 8 s (bands at 270 k-points) to 9 s (bands at 320 k-points) on 16 vCPUs (AMD EPYC), summing to 26 s.", "BoltzTraP2, band interpolation and Boltzmann transport, 3 runs (5 atoms, 5 bands): from 2 s (48 irreducible k-points) to 3 s (270 irreducible k-points) on 4 vCPUs (Intel Xeon), summing to 8 s.", "Together these used 9.1 vCPU-minutes."]}}